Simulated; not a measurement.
{"formula": "Ca2Cr2O7", "space_group": "C2/m", "property": "relaxed structure and formation energy", "method": {"name": "r²SCAN+U (U = 1 eV on Cr)", "program": "dft", "known_error": "On oxides and halides with a U in our tests, it missed measured formation enthalpies by 0.03 eV per atom and volumes by 1% on average. Its competing phases and elements may have used any of our builds. Put on one zero, their energies agreed within 0.13 meV per atom in nine of ten, but about one magnetic run in fifty ended in another state."}, "notes": ["A learned potential took the relaxation's first steps, and DFT finished it. No distortion of lower symmetry was looked for, except any that an order of spins or orbitals brings, so the crystal may be unstable against one.", "The hull is built from a list of measured and predicted phases of these elements, in the same method. Most of those were relaxed by a learned potential and then loosely by DFT, which in a few left the potential's cell as it was.", "The energies of the metals with a U, and of O₂, F₂ and Cl₂, each have a shift that is fitted to measured formation enthalpies.", "A label such as O1 counts that element's sites, in the structure's order.", "The formation energy is relative to fcc Ca, Cr's fitted energy and O₂'s fitted energy.", "Its gap is called direct or indirect in the zone of the magnetic cell, which is twice as large as the crystal's primitive cell and folds its bands.", "r²SCAN+U can choose the wrong magnetic order, or give one to a crystal that really has none."], "caution": "Some of these results are doubtful; see the notes after them.", "values": {"formation_energy_eV_per_atom": -2.47, "energy_above_hull_meV_per_atom": 91, "band_gap_eV": 0.47, "gap_is_direct": true, "least_direct_gap_eV": 0.47, "density_g_per_cm3": 3.08, "volume_Å3_per_atom": 14.5, "magnetic_order": "antiferromagnetic", "kind_of_order_is_decided_in_this_method": true, "net_moment_μB_per_formula_unit": 0.0, "dimensions_of_bonding": 3, "is_polar": false, "nearest_neighbours_Å": {"Cr–O": 1.68, "Ca–O": 2.33}, "neighbours": {"Ca": "6 O (4 at 2.33 and 2 at 2.39 Å)", "Cr": "4 O (3 at 1.68 and 1 at 1.73 Å) [CrO₄ tetrahedron, angles 105 to 113°]", "O1": "2 Cr at 1.73 Å (180° apart)", "O2": "1 Cr at 1.68 Å and 2 Ca at 2.33 Å", "O3": "1 Cr at 1.68 Å and 2 Ca at 2.33 and 2.39 Å"}, "shortest_distances_of_other_pairs_Å": {"Cr–Cr": 3.46, "Ca–Cr": 3.58, "Ca–Ca": 3.6}, "lowest_mixture_of_other_formulas": [{"formula": "CaCrO4", "space_group": "I4_1/amd", "share_of_atoms": 0.727, "formation_energy_eV_per_atom": -2.456, "structure_is_from": "the Materials Project"}, {"formula": "CaCr2O4", "space_group": "Pnma", "share_of_atoms": 0.212, "formation_energy_eV_per_atom": -2.708, "structure_is_from": "the Materials Project"}, {"formula": "CaO", "space_group": "Fm-3m", "share_of_atoms": 0.061, "formation_energy_eV_per_atom": -3.293, "structure_is_from": "the Materials Project"}], "energy_above_that_mixture_meV_per_atom": 91}, "structure": {"cell": {"a": 7.112, "b": 9.314, "c": 4.917, "beta": 101.72}, "sites": [["Ca", "4g", 0, 0.3068, 0], ["Cr", "4i", 0.2229, 0, 0.4102], ["O", "2c", 0, 0, 0.5], ["O", "4i", 0.3817, 0, 0.7135], ["O", "8j", 0.2365, 0.1493, 0.2227]], "relaxed_in": "r²SCAN+U (U = 1 eV on Cr)", "before_relaxation": {"source": "a calculated one from the Alexandria database", "space_group": "C2/m", "cell": {"a": 7.293, "b": 9.339, "c": 5.017, "beta": 101.94}, "sites": [["Ca", "4g", 0, 0.3032, 0], ["Cr", "4i", 0.2245, 0, 0.4116], ["O", "2c", 0, 0, 0.5], ["O", "4i", 0.3801, 0, 0.7141], ["O", "8j", 0.2393, 0.1482, 0.2153]]}}, "notes_on_the_results": {"notes": ["Through its 6 O, Ca shares edges with 3 Ca, and corners with 6 Cr. Through its 4 O, Cr shares corners with 6 Ca and 1 Cr (Cr–O–Cr 180°).", "Another structure of this formula, one built by analogy with a form of Ca₂V₂O₇, in space group P-1, lies 36 meV per atom below the crystal. That structure has a formation energy of −2.505 eV per atom and 12.9 Å³ per atom, and is listed with 22 atoms in its primitive cell. On its own mesh of k-points, that structure's gap is 0.2 eV in r²SCAN+U (a full calculation may find another magnetic order, and a gap that differs by about 1 eV).", "In its magnetic order, a distortion shifts atoms by up to 0.01 Å, which is averaged out in the structure that is given.", "Occupations of the d shells' natural orbitals, out of 1 for each spin, with U = 1 eV on Cr: Cr, majority 0.81, 0.63, 0.43, 0.42, 0.36 and minority 0.38 × 2, 0.33, 0.30, 0.27.", "The electrons with a U may settle in several states, and this is the lowest that a search found in this cell.", "In our tests on oxides of tetravalent or pentavalent Cr, so narrow a gap in r²SCAN with a U was typically a quarter of HSE06's. So it may be several times too narrow, though the only one that we could set against measurement was too wide."]}, "run_times": {"relaxation_and_ground_state": ["The learned potential PET-OMat, first guess at the structure, which DFT may not use (11 atoms): 7 s on 4 vCPUs (Intel Xeon).", "r²SCAN+U single point, 18 runs: from 13 s (11 atoms, 60 k-points, spin-polarised) to 27 s (11 atoms, 120 k-points, spin-polarised, light settings) on 4 vCPUs (AMD EPYC), summing to 5.7 min.", "r²SCAN+U single point, 22 runs (spin-polarised): from 7 s (11 atoms, 160 k-points, light settings) to 95 s (44 atoms, 80 k-points) on 16 vCPUs, summing to 8.5 min.", "r²SCAN+U search for the lowest filling of the orbitals, 3 runs (spin-polarised, light settings): from 13 s (22 atoms, 2×2×2 k-mesh) to 1.7 min (11 atoms, 16 k-points) on 4 vCPUs (AMD EPYC), summing to 3.4 min.", "r²SCAN+U relaxation, 13 runs (spin-polarised): from 10 s (11 atoms, 120 k-points, 2 steps) to 3.0 min (44 atoms, 30 k-points, 15 steps) on 16 vCPUs (AMD EPYC), summing to 13 min.", "r²SCAN+U single point with band energies, 2 runs (22 atoms, 160 k-points, spin-polarised): 38 s (bands at 5 k-points) and 72 s (bands at 114 k-points) on 16 vCPUs (AMD EPYC).", "Together these used 6.7 vCPU-hours."]}}